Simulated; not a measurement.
{"formula": "Ba2MgScSe5", "space_group": "Cmc2_1", "property": "Bader charges", "method": {"name": "r²SCAN+rVV10, with Bader's analysis of the density", "program": "our DFT code", "known_error": "In our tests on over 100 crystals, our DFT code's and VASP's mean charges of an element differed by 0.01 e in the median, and by about 0.3 e at most, in perchlorates, where our DFT code's match a calculation with all the electrons."}, "notes": ["Sites are numbered by element in the order of the structure's list, and are given only where an element's atoms differ by 0.05 e or more.", "A Bader charge is not an oxidation state: in a salt it's usually smaller, and in an alloy it also counts how the atoms share the space.", "Our own script averages the atoms' charges, and gives any maximum of the density on a bond between two like atoms of a non-metal or metalloid to those atoms.", "Electrons between the atoms, as in an electride, count as an atom's unless the density has a maximum there."], "structure": {"cell": {"a": 4.264, "b": 18.18, "c": 13.02}, "sites": [["Ba", "4a", 0, 0.1123, 0], ["Ba", "4a", 0, 0.1329, 0.3775], ["Mg", "4a", 0, 0.4469, 0.2382], ["Sc", "4a", 0, 0.2077, 0.6738], ["Se", "4a", 0, 0.0579, 0.6343], ["Se", "4a", 0, 0.29, 0.04], ["Se", "4a", 0, 0.3099, 0.3124], ["Se", "4a", 0, 0.3521, 0.6843], ["Se", "4a", 0, 0.495, 0.9124]], "relaxed_in": "r²SCAN+rVV10", "starting_structure": "a calculated one from the Alexandria database"}, "values": {"mean_charges_e": {"Ba": 1.44, "Mg": 1.64, "Sc": 1.8, "Se": -1.27}, "charges_of_unlike_sites_e": {"Se1": -1.35, "Se2": -1.13, "Se3": -1.32, "Se4": -1.22, "Se5": -1.31}, "mean_basin_volumes_Å3": {"Ba": 26.5, "Mg": 6.6, "Sc": 11.2, "Se": 36.3}}, "ground_state": {"method": "r²SCAN+rVV10", "program": "our DFT code", "energy_above_hull_meV_per_atom": 103, "magnetic_order": "none"}, "run_times": {"this_property": ["Our DFT code, r²SCAN+rVV10 single point with Bader charges (18 atoms, 180 k-points): 39 s on 16 vCPUs (AMD EPYC)."]}}